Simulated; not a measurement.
{"material": "amorphous Nb₇₁La₂₉ oxide", "nominal_atomic_percent": {"La": 9.03, "Nb": 22.12, "O": 68.85}, "how_its_cells_were_made": "The learned potential PET-MAD-S 1.6 cooled 6 melts of about 100 atoms (starting temperature 3600 to 4000 K) at 79 to 89 K/ps, with its pressure corrected to DFT's, to 45% of their starting temperature, and then to 300 K in a few ps. VASP, in r²SCAN+rVV10 without spin, then relaxed each glass's atoms and volume at 0 K. Springs kept the hot anions from pairing. So fast a quench leaves more disorder than a real glass has, and the composition may really crystallise or unmix.", "cell": "Number 2 of 6. One cell's values scatter about the glass's.", "atoms_in_the_cell": {"La": 9, "Nb": 21, "O": 66}, "structure": {"method": "A learned potential's quench, last relaxed in r²SCAN+rVV10 by our DFT code.", "cubic_cell_side_angstrom": 11.164, "positions_angstrom": {"La": [[1.45, 8.06, 3.97], [6.81, 4.69, 5.31], [2.45, 4.45, 6.32], [9.4, 10.33, 2.38], [8.74, 4.64, 10.12], [4.85, 5.46, 9.11], [9.13, 10.65, 9.11], [1.11, 1.64, 4.27], [6.05, 8.51, 3.97]], "Nb": [[6.89, 5.76, 1.52], [10.25, 3.11, 7.16], [1.42, 3.21, 9.51], [9.62, 8.93, 5.6], [5.96, 1.16, 4.04], [3.97, 3.72, 3.32], [1.3, 9.61, 7.97], [3.88, 8.17, 6.78], [3.73, 6.1, 1.18], [5.58, 10.44, 8.43], [6.41, 2.52, 8.35], [3.72, 10.93, 2.54], [6.38, 10.5, 0.79], [1.31, 0.49, 11.14], [9.96, 7.51, 0.58], [2.86, 1.11, 7.62], [1.29, 6.57, 9.84], [8.66, 1.07, 5.51], [0.59, 4.64, 1.81], [6.88, 7.65, 7.77], [10.35, 6.6, 7.47]], "O": [[5.03, 4.92, 2.13], [8.74, 7.73, 7.1], [6.33, 6.92, 6.1], [8.14, 6.76, 0.44], [2.96, 0.29, 0.83], [5.35, 10.24, 10.3], [5.66, 9.4, 6.72], [10.23, 5.36, 0.93], [2.2, 10.41, 3.4], [5.74, 0.69, 1.93], [4.81, 1.13, 8.08], [7.56, 4.19, 1.0], [0.76, 7.42, 0.24], [7.25, 9.27, 1.88], [1.99, 8.57, 6.45], [0.94, 5.92, 7.91], [1.12, 4.8, 10.69], [6.64, 1.41, 5.8], [1.48, 0.04, 6.84], [3.19, 7.32, 2.34], [3.96, 8.05, 4.95], [0.15, 3.07, 2.58], [7.06, 0.57, 8.53], [7.03, 6.23, 3.32], [8.72, 2.98, 5.75], [0.79, 5.9, 3.1], [0.67, 10.7, 9.57], [2.92, 4.11, 8.8], [10.3, 6.72, 9.49], [5.92, 3.05, 3.71], [3.2, 2.1, 6.13], [0.76, 2.28, 11.15], [8.71, 10.46, 6.36], [10.73, 9.1, 7.66], [1.98, 8.21, 9.07], [8.23, 2.99, 8.39], [8.38, 8.67, 4.33], [3.6, 6.37, 7.13], [10.66, 3.58, 9.05], [3.51, 10.21, 7.97], [10.83, 7.24, 5.71], [9.61, 9.13, 10.98], [5.06, 7.86, 8.52], [4.9, 10.77, 4.26], [2.52, 1.52, 9.53], [9.42, 5.06, 7.22], [10.91, 9.66, 4.51], [4.4, 4.77, 4.79], [7.94, 0.09, 0.19], [10.26, 8.12, 2.27], [2.71, 4.49, 1.66], [7.3, 9.28, 8.76], [2.27, 3.66, 4.08], [5.98, 3.38, 9.86], [5.48, 6.47, 0.33], [10.03, 0.97, 4.27], [5.69, 3.87, 7.23], [9.92, 1.26, 7.17], [7.19, 6.14, 8.79], [7.67, 0.41, 3.76], [3.11, 6.35, 10.54], [1.18, 2.5, 7.71], [4.66, 9.49, 1.91], [3.79, 1.72, 3.26], [0.17, 3.55, 5.74], [0.2, 11.11, 1.28]]}}, "density": {"method": "The volume that VASP's r²SCAN+rVV10 gave after the learned potential's quench.", "known_error": "It was 4% from the measured density (root mean square) in 45 oxide glasses and dense films.", "g_per_cm3": 5.08}, "thermal_conductivity": {"method": "Calculated by the harmonic theory of Allen and Feldman, in r²SCAN+rVV10 without spin, by our plane-wave PAW DFT code. That relaxed the cell's atoms again at its volume, to 0.003 eV/Å, and found its force constants by perturbation theory, at 500 eV and Γ. They were interpolated to 4×4×4 wavevectors, with the long-ranged forces of the Born charges. A mode's diffusivity sums its couplings to the others by the heat flux, and we gave that sum's delta function a Gaussian's standard deviation of 1.1 meV, which is four spacings of the lower half of the modes. The modes have Bose–Einstein statistics, and the structure is frozen at every temperature. Anharmonicity, the long free paths of sound waves, any electrons' heat and a film's interfaces are left out.", "known_error": "It usually reads low, and it failed its check on films. For about 55 bulk oxide glasses at room temperature, it gave a median 0.8 of the measured value, and 0.65 to 1.1 for eight in ten. About a quarter of those were measured as diffusivities, which we multiplied by our own heat capacities. For 19 oxide and nitride films the median was 0.8 too, but that range was 0.5 to 1.6, and it predicted the changes between one laboratory's films no better than assuming none. In–Zn and In–Ga–Zn oxides read 0.45 to 0.75, and no oxide of Hf or Zr could be checked. Other temperatures are nearly unchecked, and the cold values can be much lower still, as Si₃N₄'s was at 100 K.", "at_300_k_w_per_m_k": 0.705, "along_x_y_and_z_at_300_k_w_per_m_k": [0.796, 0.716, 0.604], "by_temperature_w_per_m_k": {"100 K": 0.388, "150 K": 0.51, "200 K": 0.596, "250 K": 0.659, "300 K": 0.705, "400 K": 0.765, "500 K": 0.799, "600 K": 0.82}}, "dielectric_response": {"method": "Perturbation theory in r²SCAN+rVV10 by our DFT code, on a shifted 2×2×2 mesh, with the ions' part from the harmonic modes at Γ. One soft mode can dominate that part in a cell.", "known_error": "These weren't themselves checked against measurements. In 356 oxide cells both constants were a median 2% above those of a method in VASP, whose static constant erred by about 25% against measured oxides. That one was 1.6 to 1.8 times too high for five of nine films with much La or Zr, and only 0.4 to 0.6 of the four highest measured constants, those of Nb₂O₅, SrTa₂O₆, LaLuO₃ and a bismuth borate.", "electronic_dielectric_constant": 4.36, "static_dielectric_constant": 20.9, "mean_born_charges_e": {"La": 4.57, "Nb": 5.56, "O": -2.39}}, "run_times": ["r²SCAN+rVV10 relaxation, perturbation theory with a field and Allen–Feldman sums in our DFT code (96 atoms): 617 s on 16 vCPUs (AMD EPYC)."]}